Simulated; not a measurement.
{"formula": "CdZnO2", "space_group": "P-4m2", "property": "elastic stiffness", "method": {"name": "r²SCAN, from the stresses under strains of about 1% with the atoms relaxed, at 0 K", "program": "dft", "known_error": "In our tests of r²SCAN on semiconductors and insulators without moments, the bulk modulus was typically 6% from the measured one (167 crystals), and the shear modulus 4%, mostly too high (57)."}, "notes": ["The constants are the independent ones, in Voigt's notation, with x along a and y in the plane of a and b.", "The first three moduli are a polycrystal's, as Hill's means of Reuss's and Voigt's bounds, and they give the sound speeds and the Debye temperature. The hydrostatic bulk modulus is a single crystal's, in the limit of zero pressure. The minimum conductivity is Cahill's estimate of what vibrations alone would carry in the same solid fully disordered, at high temperature, and isn't the crystal's.", "An elastically stable crystal can still have unstable vibrations.", "The remaining notes are on the crystal's structure and ground state.", "The gap of an oxide of Zn, Cd, In or tetravalent Sn in r²SCAN is often half the real one."], "caution": "Some of these results are doubtful; see the notes after them.", "values": {"bulk_modulus_GPa": 127, "shear_modulus_GPa": 25.1, "young_modulus_GPa": 70.7, "poisson_ratio": 0.41, "elastically_stable": true, "elastic_constants_GPa": {"C11": 176, "C12": 79.3, "C13": 120, "C33": 153, "C44": 36.2, "C66": 11.6}, "density_g_per_cm3": 6.28, "hydrostatic_bulk_modulus_GPa": 126, "bulk_modulus_bounds_GPa": [126, 127], "shear_modulus_bounds_GPa": [21.1, 29.2], "universal_anisotropy_index": 1.9, "bulk_over_shear_modulus": 5.04, "young_moduli_along_x_y_z_GPa": [79.0, 79.0, 40.1], "linear_compressibilities_along_x_y_z_per_TPa": [3.23, 3.23, 1.48], "longitudinal_sound_speed_km_per_s": 5.05, "transverse_sound_speed_km_per_s": 2.0, "mean_sound_speed_km_per_s": 2.27, "debye_temperature_K": 281, "minimum_lattice_thermal_conductivity_W_per_m_K": 0.87}, "structure": {"cell": {"a": 3.363, "c": 4.9}, "sites": [["Cd", "1a", 0, 0, 0], ["Zn", "1c", 0.5, 0.5, 0.5], ["O", "2g", 0, 0.5, 0.2851]], "relaxed_in": "r²SCAN", "starting_structure": "a calculated one from the Alexandria database"}, "ground_state": {"method": "r²SCAN", "program": "dft", "energy_above_hull_meV_per_atom": 74, "magnetic_order": "none"}, "notes_on_the_results": {"notes": ["The crystal is so anisotropic that its polycrystal's shear modulus, and what follows from that, is only a rough guide.", "The remaining notes are on the crystal's structure and ground state.", "Another structure of this formula, one from Alexandria in space group Pna2_1, lies 33 meV per atom below the crystal."]}, "run_times": {"this_property": ["r²SCAN relaxation in a fixed cell for the elastic constants, 4 runs (4 atoms, 7,260 k-points): from 45 s (3 steps) to 2.4 min (5 steps) on 16 vCPUs (AMD EPYC), summing to 6.5 min."]}}